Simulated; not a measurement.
{"molecule": "V(NMe2)3", "what": "The cross section and rate for the ionisation of tris(dimethylamido)vanadium by electrons, with its polarisability, in the gas", "formula": "C6H18N3V", "ligands": {"NMe2": "dimethylamido"}, "about": "Each species is calculated as one molecule in vacuum, in its lowest form found. Molecules are chosen to fill series, and some have never been made.", "series": ["The ions of M(NMe2)3, in the gas", "The ions of VX3, in the gas", "The ions of V(NMe2)ₙ, in the gas"], "method": {"structure": "The lowest form found of the neutral, a triplet, from starts that the learned potential OrbMol-v2 proposed. It was relaxed in ωB97X-D3(BJ), in PySCF.", "cross_section": "The binary-encounter-Bethe (BEB) model of Kim and Rudd (Phys. Rev. A 50, 3954), a formula with no fitted constant, on the binding and kinetic energies of Hartree–Fock orbitals from PySCF 2.15.1. Those are in def2-TZVP. The level with the largest share (51%) of the orbital that ωB97X-D3(BJ)'s ion lacks is moved to ωB97M-V's vertical ionisation energy, as is any that lies above that, and the others keep Hartree–Fock's energies, which are often too deep. The rates depend strongly on those levels, so they're rougher than the peak. It's the total over all the ions that a collision gives, but leaves out excitation followed by autoionisation. Orbitals of like energies are listed together. Atoms beyond Ne have that basis uncontracted, and SBKJC core potentials, after Huo and Kim (Chem. Phys. Lett. 319, 576). Ionisation from those cores is left out.", "on_G₀W₀'s_levels": "The same sum, on ωB97X-D3(BJ)'s orbitals in that basis, with their binding energies from PySCF's G₀W₀ (density-fitted, by analytic continuation), and with no level moved. Each estimates a band of the photoelectron spectrum, without spin–orbit coupling, though beyond about 20 eV a real band often breaks up into satellites. Levels that DFT puts deeper than 40 eV only keep DFT's energies, and are marked so. A level's make-up is Löwdin's, in the free atoms' orbitals. Each spin has levels of its own, which only roughly stand for the ion's multiplets.", "dipole_and_polarisability": "ωB97M-V without its VV10 term, in PySCF, with all electrons in x2c-TZVPPall and diffuse functions. The polarisability is the electronic part alone, from the dipole in small static fields."}, "checks_against_measurements": ["On 1 measured peak cross section of a transition metal's compound, BEB on Hartree–Fock's levels is off by 0.30 Å² (2.0%), but that is too few to judge. BEB on G₀W₀'s levels is off by 9.7%.", "The rates, and the cross sections away from the peak, aren't checked.", "On 23 measured first photoelectron bands of transition metals' compounds (mostly closed shells), G₀W₀ is off by a mean of 0.25 eV (2.6%) and at most 0.7 eV, which passes the limit of 5% that was set beforehand. Their deeper levels aren't checked.", "On 16 measured polarisabilities (of hydrides, halides, three metallocenes and OsO4), ωB97M-V is off by a mean of 0.31 Å³ (3.6%), which passes the limit of 6% that was set beforehand, as do its trends. It had no case like this one, so this counts as unchecked."], "doubts": ["Some of these results are doubtful; see the notes after them."], "vertical_ionisation_energy_eV": {"ωB97M-V": 6.67, "PBE0-D3(BJ)": 6.47, "r²SCAN-D4": 6.23, "B2GP-PLYP-D3(BJ)": 6.88}, "Hartree–Fock_orbitals_[binding_eV,kinetic_eV,electrons]": [[8.5, 42.9, 1], [8.9, 41.0, 2], [9.2, 42.1, 2], [9.6, 41.0, 1], [11.2, 67.0, 1, "moved to the ionisation energy"], [12.0, 47.1, 1], [12.0, 56.2, 1], [12.4, 44.2, 3], [12.8, 102.0, 1], [13.5, 33.9, 3], [13.5, 64.4, 1], [13.8, 33.7, 1], [13.8, 43.9, 1], [13.9, 55.5, 1], [14.4, 27.4, 6], [15.9, 34.2, 4], [16.1, 35.5, 1], [16.4, 27.7, 6], [16.6, 37.9, 2], [16.7, 28.3, 3], [17.2, 28.0, 1], [17.3, 31.2, 1], [22.1, 40.3, 6], [25.5, 36.7, 6], [31.6, 47.2, 6], [51.9, 74.5, 1], [53.6, 73.8, 2], [57.9, 74.8, 2], [59.2, 75.0, 1], [86.2, 41.0, 1], [90.5, 41.2, 1], [305.8, 436.0, 12], [422.0, 601.9, 6]], "BEB_cross_section_Å²": {"8 eV": 0.133, "10 eV": 0.753, "12 eV": 1.8, "15 eV": 4.0, "20 eV": 9.5, "30 eV": 18.0, "50 eV": 25.3, "70 eV": 27.0, "100 eV": 26.5, "200 eV": 21.4, "500 eV": 12.7, "1000 eV": 7.74}, "its_peak": {"eV": 77, "Å²": 27.1}, "BEB_rate_coefficient_for_Maxwellian_electrons_m³_per_s": {"kT = 2 eV": {"value": 1e-15, "with_the_methods'_highest_and_lowest_ionisation_energies": [9.9e-16, 1.2e-15]}, "kT = 3 eV": {"value": 6.5e-15, "with_the_methods'_highest_and_lowest_ionisation_energies": [6.3e-15, 6.9e-15]}, "kT = 5 eV": {"value": 3.7e-14, "with_the_methods'_highest_and_lowest_ionisation_energies": [3.7e-14, 3.8e-14]}, "kT = 10 eV": {"value": 1.8e-13, "with_the_methods'_highest_and_lowest_ionisation_energies": [1.8e-13, 1.9e-13]}}, "on_G₀W₀'s_levels": {"G₀W₀_levels_[binding_eV,kinetic_eV,electrons,make-up]": [[7.2, 83.7, 1, "54% V 3d, 25% N 2p"], [7.5, 58.1, 1, "61% N 2p"], [7.5, 113.9, 1, "82% V 3d"], [7.8, 45.0, 1, "71% N 2p"], [7.9, 54.9, 1, "56% N 2p, 22% V 3d"], [8.1, 42.1, 1, "72% N 2p"], [8.5, 45.3, 1, "62% N 2p"], [8.5, 50.8, 1, "54% N 2p, 24% V 3d"], [10.7, 53.2, 2, "44% N 2p"], [11.1, 47.1, 2, "44% N 2p"], [11.2, 51.8, 2, "39% N 2p, 20% C 2p"], [12.8, 34.1, 5, "53% C 2p, 34% H 1s"], [12.9, 34.1, 1, "52% C 2p, 33% H 1s"], [13.6, 28.0, 6, "59% C 2p, 38% H 1s"], [14.7, 35.3, 5, "48% C 2p, 28% N 2p"], [14.9, 34.3, 1, "48% C 2p, 24% N 2p"], [15.2, 28.3, 9, "51% C 2p, 25% H 1s"], [15.3, 30.8, 1, "49% C 2p, 24% H 1s"], [15.8, 28.0, 2, "47% C 2p, 23% H 1s"], [19.6, 41.4, 6, "32% H 1s, 23% C 2p"], [22.5, 38.0, 6, "48% C 2s, 32% H 1s"], [26.8, 47.9, 6, "42% N 2s, 28% C 2s"], [46.0, 73.4, 2, "98% V 3p", "DFT's"], [47.0, 73.3, 1, "98% V 3p", "DFT's"], [48.7, 74.0, 3, "98% V 3p", "DFT's"], [74.0, 40.5, 1, "97% V 3s", "DFT's"], [76.2, 40.8, 1, "97% V 3s", "DFT's"], [279.9, 435.5, 12, "99% C 1s", "DFT's"], [391.2, 601.4, 6, "100% N 1s", "DFT's"]], "BEB_cross_section_Å²": {"8 eV": 0.145, "10 eV": 1.33, "12 eV": 2.76, "15 eV": 5.75, "20 eV": 12.6, "30 eV": 22.2, "50 eV": 29.9, "70 eV": 31.5, "100 eV": 30.7, "200 eV": 24.4, "500 eV": 14.4, "1000 eV": 8.75}, "its_peak": {"eV": 74, "Å²": 31.6}, "BEB_rate_coefficient_for_Maxwellian_electrons_m³_per_s": {"kT = 2 eV": 1.6e-15, "kT = 3 eV": 9.4e-15, "kT = 5 eV": 5e-14, "kT = 10 eV": 2.3e-13}, "agreement": "Its first level, at 7.22 eV, is 8% above ωB97M-V's vertical ionisation energy. Its peak is 16% above that on Hartree–Fock's levels, and its rate at kT = 3 eV is 45% above theirs."}, "in_ωB97M-V": {"dipole_moment_D": 0.69, "mean_polarisability_Å³": 22.3}, "atoms_in_ωB97X-D3(BJ)_Å": "V 0.000 0.000 0.000; C 0.838 1.782 2.170; N 1.194 0.737 1.231; C 2.559 0.277 1.403; H -0.206 2.094 2.019; H 0.946 1.438 3.219; H 1.482 2.676 2.050; H 3.288 1.095 1.243; H 2.786 -0.525 0.683; H 2.726 -0.120 2.424; C -2.519 0.124 1.579; N -1.808 0.330 0.337; C -2.686 0.523 -0.798; H -1.804 -0.052 2.398; H -3.201 -0.749 1.529; H -3.132 1.006 1.850; H -3.283 1.453 -0.711; H -2.100 0.609 -1.733; H -3.396 -0.319 -0.931; C 0.141 -1.961 -2.063; N 0.476 -1.673 -0.683; C 0.870 -2.845 0.065; H -0.659 -2.724 -2.152; H 1.016 -2.325 -2.637; H -0.217 -1.048 -2.575; H 1.078 -2.572 1.112; H 0.080 -3.623 0.067; H 1.787 -3.308 -0.351", "notes_on_the_results": {"doubts": ["In the reference determinant of B2GP-PLYP-D3(BJ), V(NMe2)3⁺ at the neutral's structure is a mixture of spins (⟨S²⟩ is 1.50, against 0.75 for a pure doublet), which makes B2GP-PLYP-D3(BJ) less sure."]}, "run_times": ["ωB97X-D3(BJ) relaxations of a neutral species, with its vibrations, and its single points in four functionals and with spin–orbit coupling, and its ions at that structure, its Hartree–Fock orbitals and its dipole in small fields, in PySCF (28 atoms): 3,475 s on 16 vCPUs (AMD EPYC).", "ωB97X-D3(BJ) single points of a neutral and its cation, with the neutral's Hartree–Fock orbitals and G0W0 levels, in PySCF (28 atoms): 674 s on 16 vCPUs (Intel Xeon)."]}